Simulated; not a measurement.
{"formula": "BaCa3Br8", "space_group": "R-3m", "property": "orbital make-up of the electronic states", "method": {"name": "r²SCAN+rVV10, with Löwdin's projections of the states", "program": "our DFT code", "known_error": "In our tests on 61 crystals, our DFT code and VASP agreed within 0.05 eV on a centre and 1 point on a share nine times in ten, but another choice of orbitals often changes a share by 10 to 60% of itself, and typically moves a centre by 0.1 eV, or by 0.3 for an early metal's d and 0.7 for a metal's p."}, "notes": ["Our DFT code projects the states on free atoms' orbitals, made orthogonal by Löwdin's method, and our own script averages over energy, so counts and shares are approximate.", "A shell's centre is the mean energy of the middle 80% of its filled states, over all its element's atoms, and its marks are the means around their 10% and 90% points. Its count includes its share of the bonds, so a formally empty shell has one too.", "Energies are from the valence-band top, and states are counted down to −17 eV. A shell may have gaps between its marks, so its centre is a mean and needn't be a level. Weight in a distant band can pull a mark far out, and the centre too.", "The shares of the highest filled and the lowest empty state are means over any states that are degenerate with them. Those within 0.3 eV can differ, since a flatter band nearby can outweigh that state.", "The rest of the states lies in shells that aren't named, such as most elements' outer s, or in no orbital, as between the atoms. Most metals' empty p shells aren't projected on, so their neighbours' counts and shares take in part of that weight.", "The empty d shells of Ba and Ca are projected on for the shares, and not for the counts.", "The d shells of Ba and Ca are wide enough to take in part of the neighbours' states, so their weight in the filled states can be too high.", "These states are calculated without spin–orbit coupling, which would split Ba 5p and Br 4p.", "The remaining notes are on the crystal's structure and ground state.", "The gap of a halide in r²SCAN+rVV10 is typically 25 to 35% too narrow, by our tests."], "values": {"filled_shells": {"Ba 5p": {"electrons_per_atom": 6.0, "centre_eV": -11.09, "lower_mark_eV": -11.8, "upper_mark_eV": -11.0}, "Br 4p": {"electrons_per_atom": 5.7, "centre_eV": -1.29, "lower_mark_eV": -2.2, "upper_mark_eV": -0.5}}, "shares_within_0.3_eV_of_the_valence_band_top_percent": {"Br 4p": 98, "Ca 3d": 1, "the rest": 1}, "shares_within_0.3_eV_of_the_conduction_band_bottom_percent": {"Ca 3d": 53, "Ba 5d": 28, "Br 4p": 5, "the rest": 13}, "shares_of_the_highest_filled_state_percent": {"Br 4p": 99, "the rest": 1}, "shares_of_the_lowest_empty_state_percent": {"Ca 3d": 56, "Ba 5d": 30, "Br 4p": 4, "the rest": 10}}, "structure": {"cell": {"a": 8.888, "c": 18.069}, "sites": [["Ba", "3a", 0, 0, 0], ["Ca", "9e", 0.5, 0, 0], ["Br", "6c", 0, 0, 0.248], ["Br", "18h", 0.1526, 0.8474, 0.5829]], "relaxed_in": "r²SCAN+rVV10", "starting_structure": "a calculated one from the Alexandria database"}, "ground_state": {"method": "r²SCAN+rVV10", "program": "our DFT code", "energy_above_hull_meV_per_atom": 55, "magnetic_order": "none"}, "notes_on_the_results": {"notes": ["The highest energy at which Ba 5p holds most of the states is −11.00 eV, and the next band begins 8.35 eV above that."]}, "run_times": {"this_property": ["Our DFT code, r²SCAN+rVV10 single point with density of states, 2 runs (12 atoms, 4×4×4 k-mesh, 8×8×8 k-mesh for the density of states): 26 to 30 s each on 16 vCPUs (Intel Xeon).", "Of these, the runs added for the analysis of the shells (methods run: r²SCAN+rVV10) used 6.9 vCPU-minutes.", "Of these, the runs added for the analysis of the band edges (methods run: r²SCAN+rVV10) used 8.0 vCPU-minutes.", "A calculation may also rest on runs that weren't added for it."]}}